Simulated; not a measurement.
{"material": "MgPd on AlGaN₂(0001)", "family": "contacts to nitride semiconductors", "design": {"semiconductor": "AlGaN2", "face": "(0001)", "contact": "MgPd"}, "name": "MgPd on AlGaN₂(0001)", "semiconductor": "AlGaN2", "semiconductor_face": "(0001)", "contact": "MgPd", "contact_structure": "relaxed from COD 1538006", "contact_space_group": "Pm-3m", "spin": "none, so any magnetic order is left out", "terminating_element": null, "segregated_element": null, "method": "Periodic cells of alternating semiconductor and contact, each with two interfaces and its own orientation of the contact, which takes the strain. The learned potential PET-MAD chose each cell's endings and arrangement. Our DFT code then relaxed all but the semiconductor's middle in r²SCAN (PAW, 480 eV). A barrier joins r²SCAN's Fermi level to the bulk's HSE06 band edges through the electrostatic potential in that middle, with spin–orbit coupling in the valence edge. It is the named face's, and the interface energy is the mean of that face's and the opposite one's. The interface energy is against the bulk semiconductor and the strained contact, whose strain energy is the learned potential's, at the chemical potentials given, which are in the middle of any range that is left free, and against the pure element for any added atoms. That with no reservoir has each cell at the potentials that favour it least, of those that the two crystals allow with the difference between the two mixed elements held as given. A relaxation has settled once its forces are under 0.12 eV/Å and the next step promises under 0.03 eV, or once they are under 0.35 eV/Å and two steps have gained under 0.03 eV.", "check_against_measurements": {"summary": "This method failed its comparison with measurements on such contacts. Against published electron barriers of 13 contacts on GaN and AlN, it was 1.16 eV off (root mean square), though studies of n-type and p-type layers differ by more than that among themselves. Within one study, the difference between two contacts was 1.00 eV off, which is worse than the 0.42 eV of predicting none. AlGaN₂, BN, most compounds and interface energies are unchecked. That comparison came before the search was made to favour stoichiometric faces, and a rerun of most of its cases was still worse than predicting none. The calculated gaps of GaN and AlN are 3.15 and 5.61 eV, against a measured 3.43 (Liu et al., MRS Proceedings) and 6.02 (Physical Review B 82, 075208, 2010). So these values are this method's, and aren't known to be a real contact's.", "properties": {}}, "notes": ["across this face the ordered alloy is a stack of pure planes, and each face is tried with only three of its four endings, so which parent compound's layer the contact meets, and a surplus of up to a plane, needn't be a preference", "on this polar face the barrier is rough, as the potential's slope in the semiconductor's middle is followed in a straight line to the face", "every interface is clean and at 0 K; the search lets the outer 3 to 4 Å of each crystal mix, which for a reactive metal can take up most or all of the contact, as that may be only 11 Å thick", "the search is short and can miss the lowest arrangement, and the barriers have no image lowering or band bending", "the k-mesh is shifted to leave out the zone's centre, so states at a band's very edge aren't sampled; a negative barrier means that the Fermi level lies in the band, and its size is rough", "VASP supplied the band edges' small steps from the k-mesh to the true extrema, and the spin–orbit shift", "the two mixed elements' chemical potentials differ as the energies of formation of AlN and GaN do, or as nearly as the contact allows", "in choosing the cells, any more or less N than a stoichiometric face has was priced at whichever end of the semiconductor's range of chemical potentials favours it least", "AlGaN₂ is an ordered crystal, which stands for the alloy with equal parts", "the search could add or remove outer atoms, so the element that meets the contact needn't be the one that usually ends this face"], "caution": "Some of these results are doubtful; see the notes after them.", "electron_barrier_eV": 1.82, "hole_barrier_eV": 2.37, "hse06_band_gap_eV": 4.18, "interface_energy_J_per_m2": 1.5, "interface_energy_with_no_reservoir_J_per_m2": 1.89, "values_are": "means over the cells", "cells_without_a_result": 0, "barrier_standard_error_eV": 0.19, "barrier_standard_error_is": "from the 0.27 eV by which such a contact's cells usually scatter", "chemical_potentials_against_the_elements_eV": {"Al": -2.6, "Ga": -0.65, "N": -0.65, "Mg": -0.72, "Pd": -0.72}, "cells": [{"contact_face": "(111)", "contact_strains_percent": [-6.7, -6.7], "area_angstrom2": 60.0, "formula": "Al28Ga35Mg29N63Pd27", "electron_barrier_eV": 1.71, "hole_barrier_eV": 2.47, "interface_energy_J_per_m2": 1.4, "rough_electron_barrier_at_the_opposite_face_eV": 1.4, "k_mesh": [4, 4, 1], "largest_force_eV_per_angstrom": 0.012, "relaxation_settled": true, "thickest_mixed_layer_angstrom": 0.0, "contact_atoms": 56, "contact_atoms_over_3.6_angstrom_from_the_semiconductors": 41, "structure_from_the_learned_potential": {"lattice_angstrom": [[-1.573, 8.172, 0.0], [-6.291, -5.448, 0.0], [-0.001, -2.724, 37.834]], "species": ["Pd", "Pd", "Pd", "Pd", "Mg", "Mg", "Mg", "Mg", "Pd", "Pd", "Pd", "Pd", "Mg", "Mg", "Mg", "Mg", "Mg", "N", "N", "N", "N", "N", "N", "N", "Ga", "Ga", "Ga", "Ga", "Ga", "Ga", "Ga", "N", "N", "N", "N", "N", "N", "N", "Al", "Al", "Al", "Al", "Al", "Al", "Al", "N", "N", "N", "N", "N", "N", "N", "Ga", "Ga", "Ga", "Ga", "Ga", "Ga", "Ga", "N", "N", "N", "N", "N", "N", "N", "Al", "Al", "Al", "Al", "Al", "Al", "Al", "N", "N", "N", "N", "N", "N", "N", "Ga", "Ga", "Ga", "Ga", "Ga", "Ga", "Ga", "N", "N", "N", "N", "N", "N", "N", "Al", "Al", "Al", "Al", "Al", "Al", "Al", "N", "N", "N", "N", "N", "N", "N", "Ga", "Ga", "Ga", "Ga", "Ga", "Ga", "Ga", "N", "N", "N", "N", "N", "N", "N", "Al", "Al", "Al", "Al", "Al", "Al", "Al", "N", "N", "N", "N", "Ga", "N", "N", "N", "Ga", "Ga", "Ga", "Ga", "Ga", "Ga", "Pd", "Pd", "Pd", "Mg", "Mg", "Mg", "Mg", "Pd", "Pd", "Pd", "Pd", "Mg", "Mg", "Mg", "Mg", "Pd", "Pd", "Pd", "Pd", "Mg", "Mg", "Mg", "Mg", "Pd", "Pd", "Pd", "Pd", "Mg", "Mg", "Mg", "Mg", "Pd", "Pd", "Pd", "Pd", "Mg", "Mg", "Mg", "Mg"], "cartesian_positions_angstrom": [[-1.593, 5.487, -15.678], [-3.88, -1.369, -15.68], [-0.811, 1.317, -15.679], [-4.716, 2.722, -15.508], [-6.288, -1.819, -14.897], [-7.05, 2.32, -14.553], [-3.204, 0.899, -14.554], [-3.897, 4.943, -14.552], [-1.571, -0.91, -13.996], [-2.18, 3.138, -13.754], [-4.774, -3.463, -13.751], [-5.623, 0.316, -13.75], [-4.718, 2.719, -12.575], [-3.186, -1.725, -11.988], [-1.474, 0.896, -11.987], [-1.629, 6.277, -11.984], [-6.292, -1.816, -11.929], [-4.706, -2.622, -10.621], [-6.39, -0.042, -10.62], [-1.492, 2.657, -10.623], [-0.042, -0.044, -10.585], [-3.091, -0.017, -10.586], [-3.162, 5.504, -10.584], [-4.72, 2.723, -10.538], [-4.723, 4.538, -9.899], [-3.146, 1.819, -9.899], [-6.288, 1.812, -9.898], [-6.194, -3.676, -9.837], [-1.66, 4.474, -9.836], [-4.732, -0.803, -9.837], [-1.574, -0.909, -9.728], [-4.723, 4.548, -7.929], [-3.135, 1.815, -7.929], [-6.296, 1.807, -7.929], [-4.723, -0.885, -7.901], [-6.267, -3.64, -7.901], [-1.59, 4.522, -7.9], [-1.573, -0.909, -7.824], [-4.718, 2.723, -7.346], [-4.707, -2.713, -7.32], [-6.306, 0.003, -7.32], [-1.568, 2.708, -7.32], [-3.158, 5.434, -7.295], [-3.152, 0.017, -7.295], [-7.846, 2.72, -7.295], [-4.716, -2.718, -5.436], [-6.298, 0.0, -5.436], [-3.151, 0.006, -5.42], [-4.719, 2.724, -5.451], [0.006, 0.001, -5.42], [-1.571, 2.719, -5.436], [-3.149, 5.442, -5.42], [-6.288, -3.629, -4.753], [-1.574, 4.536, -4.753], [-4.723, -0.905, -4.754], [-6.286, 1.815, -4.754], [-1.574, -0.907, -4.754], [-3.148, 1.822, -4.754], [-4.723, 4.536, -4.754], [-6.291, -3.632, -2.798], [-1.573, 4.54, -2.798], [-4.718, -0.908, -2.798], [-6.291, 1.816, -2.798], [-1.573, -0.908, -2.798], [-3.145, 1.816, -2.798], [-4.718, 4.54, -2.798], [-4.718, -2.724, -2.226], [-6.291, 0.0, -2.226], [-3.145, 0.0, -2.226], [-4.718, 2.724, -2.226], [0.0, 0.0, -2.226], [-1.573, 2.724, -2.226], [-3.145, 5.448, -2.226], [-4.718, -2.724, -0.334], [-6.291, 0.0, -0.334], [-3.145, 0.0, -0.334], [-4.718, 2.724, -0.334], [0.0, 0.0, -0.334], [-1.573, 2.724, -0.334], [-3.145, 5.448, -0.334], [-6.291, -3.632, 0.334], [-1.573, 4.54, 0.334], [-4.718, -0.908, 0.334], [-6.291, 1.816, 0.334], [-1.573, -0.908, 0.334], [-3.145, 1.816, 0.334], [-4.718, 4.54, 0.334], [-6.291, -3.632, 2.3], [-1.573, 4.54, 2.3], [-4.718, -0.908, 2.3], [-6.291, 1.816, 2.3], [-1.573, -0.908, 2.3], [-3.145, 1.816, 2.3], [-4.718, 4.54, 2.3], [-4.718, -2.724, 2.872], [-6.291, 0.0, 2.872], [-3.145, 0.0, 2.872], [-4.718, 2.724, 2.872], [0.0, 0.0, 2.872], [-1.573, 2.724, 2.872], [-3.145, 5.448, 2.872], [-4.72, -2.724, 4.77], [-6.295, 0.007, 4.779], [-3.147, 0.002, 4.77], [-4.723, 2.719, 4.779], [0.006, 0.0, 4.779], [-1.574, 2.725, 4.768], [-3.145, 5.449, 4.77], [-6.294, -3.628, 5.422], [-1.575, 4.538, 5.422], [-4.721, -0.908, 5.414], [-6.292, 1.817, 5.441], [-1.573, -0.905, 5.414], [-3.142, 1.818, 5.422], [-4.717, 4.54, 5.414], [-4.727, -0.915, 7.383], [-4.707, 4.536, 7.384], [-1.574, -0.896, 7.384], [-6.294, -3.625, 7.396], [-3.138, 1.816, 7.396], [-1.577, 4.534, 7.396], [-6.291, 1.816, 7.473], [-4.707, -2.733, 7.934], [-3.16, -0.003, 7.935], [-3.142, 5.463, 7.935], [-6.298, -0.038, 7.953], [-0.03, 0.026, 7.954], [-4.681, 2.738, 7.954], [-1.572, 2.724, 7.979], [-4.678, -2.76, 9.82], [-3.2, -0.016, 9.821], [-3.136, 5.504, 9.822], [-1.574, 2.724, 9.887], [-6.292, 1.817, 10.201], [-0.022, 0.04, 9.906], [-4.676, 2.722, 9.906], [-6.316, -0.036, 9.906], [-4.666, 4.573, 10.568], [-1.63, -0.875, 10.568], [-4.72, -0.971, 10.568], [-1.632, 4.54, 10.607], [-6.265, -3.58, 10.609], [-3.117, 1.768, 10.609], [-2.491, 0.345, 12.697], [-3.172, 4.694, 12.698], [-5.345, -2.334, 12.698], [-1.571, 2.719, 13.203], [-4.957, 0.182, 13.343], [-5.55, 3.782, 13.345], [-2.085, 6.909, 13.345], [-3.145, -1.821, 14.403], [-3.868, 2.247, 14.526], [-6.311, -4.484, 14.523], [-7.122, -0.506, 14.532], [-2.362, 0.406, 15.433], [-5.468, -2.259, 15.432], [-3.182, 4.556, 15.428], [-6.292, 1.811, 15.462], [-2.35, 6.804, 16.401], [-5.507, 4.07, 16.401], [-1.574, 2.719, 16.392], [-4.726, 0.002, 16.401], [-3.924, 2.26, 17.369], [-7.075, -0.469, 17.37], [-3.15, -1.818, 17.341], [-6.299, -4.54, 17.358], [-3.151, 4.543, 18.305], [-6.291, 1.811, 18.341], [-2.363, 0.44, 18.335], [-5.496, -2.276, 18.335], [-4.719, -0.008, 19.31], [-1.576, 2.722, 19.292], [-5.499, 4.081, 19.3], [-2.362, 6.8, 19.301], [-3.935, 2.247, 20.269], [-7.059, -0.456, 20.269], [-3.158, -1.808, 20.276], [-6.292, -4.543, 20.22], [-5.497, -2.26, 21.266], [-2.376, 0.449, 21.266], [-6.282, 1.796, 21.265], [-3.144, 4.534, 21.126]]}, "structure_relaxed_in_r2scan": {"lattice_angstrom": [[-1.573, 8.172, 0.0], [-6.291, -5.448, 0.0], [0.024, -2.714, 37.862]], "species": ["Pd", "Pd", "Pd", "Pd", "Mg", "Mg", "Mg", "Mg", "Pd", "Pd", "Pd", "Pd", "Mg", "Mg", "Mg", "Mg", "Mg", "N", "N", "N", "N", "N", "N", "N", "Ga", "Ga", "Ga", "Ga", "Ga", "Ga", "Ga", "N", "N", "N", "N", "N", "N", "N", "Al", "Al", "Al", "Al", "Al", "Al", "Al", "N", "N", "N", "N", "N", "N", "N", "Ga", "Ga", "Ga", "Ga", "Ga", "Ga", "Ga", "N", "N", "N", "N", "N", "N", "N", "Al", "Al", "Al", "Al", "Al", "Al", "Al", "N", "N", "N", "N", "N", "N", "N", "Ga", "Ga", "Ga", "Ga", "Ga", "Ga", "Ga", "N", "N", "N", "N", "N", "N", "N", "Al", "Al", "Al", "Al", "Al", "Al", "Al", "N", "N", "N", "N", "N", "N", "N", "Ga", "Ga", "Ga", "Ga", "Ga", "Ga", "Ga", "N", "N", "N", "N", "N", "N", "N", "Al", "Al", "Al", "Al", "Al", "Al", "Al", "N", "N", "N", "N", "Ga", "N", "N", "N", "Ga", "Ga", "Ga", "Ga", "Ga", "Ga", "Pd", "Pd", "Pd", "Mg", "Mg", "Mg", "Mg", "Pd", "Pd", "Pd", "Pd", "Mg", "Mg", "Mg", "Mg", "Pd", "Pd", "Pd", "Pd", "Mg", "Mg", "Mg", "Mg", "Pd", "Pd", "Pd", "Pd", "Mg", "Mg", "Mg", "Mg", "Pd", "Pd", "Pd", "Pd", "Mg", "Mg", "Mg", "Mg"], "cartesian_positions_angstrom": [[-1.583, 5.49, -15.697], [-3.881, -1.385, -15.686], [-0.811, 1.322, -15.688], [-4.718, 2.716, -15.502], [-6.286, -1.823, -14.892], [-7.071, 2.342, -14.574], [-3.21, 0.869, -14.578], [-3.869, 4.937, -14.579], [-1.575, -0.924, -13.98], [-2.192, 3.099, -13.778], [-4.735, -3.463, -13.767], [-5.645, 0.347, -13.79], [-4.713, 2.719, -12.591], [-3.213, -1.688, -12.024], [-1.422, 0.898, -12.028], [-1.641, 6.238, -12.022], [-6.292, -1.812, -11.938], [-4.707, -2.613, -10.587], [-6.394, -0.047, -10.58], [-1.481, 2.658, -10.586], [-0.04, -0.03, -10.56], [-3.098, -0.022, -10.56], [-3.15, 5.5, -10.559], [-4.717, 2.724, -10.536], [-4.721, 4.543, -9.914], [-3.14, 1.817, -9.914], [-6.29, 1.812, -9.911], [-6.192, -3.671, -9.828], [-1.657, 4.474, -9.826], [-4.733, -0.803, -9.827], [-1.572, -0.908, -9.74], [-4.723, 4.548, -7.922], [-3.136, 1.816, -7.922], [-6.295, 1.808, -7.92], [-4.724, -0.884, -7.881], [-6.267, -3.638, -7.881], [-1.591, 4.522, -7.88], [-1.572, -0.908, -7.818], [-4.718, 2.724, -7.352], [-4.705, -2.712, -7.32], [-6.307, 0.005, -7.32], [-1.569, 2.707, -7.32], [-3.159, 5.435, -7.3], [-3.15, 0.018, -7.3], [-7.845, 2.719, -7.3], [-4.714, -2.718, -5.426], [-6.297, 0.0, -5.426], [-3.149, 0.006, -5.413], [-4.718, 2.724, -5.445], [0.007, -0.0, -5.413], [-1.569, 2.718, -5.426], [-3.149, 5.442, -5.413], [-6.286, -3.631, -4.758], [-1.574, 4.535, -4.758], [-4.722, -0.905, -4.758], [-6.284, 1.815, -4.759], [-1.573, -0.908, -4.759], [-3.148, 1.822, -4.759], [-4.722, 4.535, -4.759], [-6.291, -3.632, -2.798], [-1.573, 4.54, -2.798], [-4.718, -0.908, -2.798], [-6.291, 1.816, -2.798], [-1.573, -0.908, -2.798], [-3.145, 1.816, -2.798], [-4.718, 4.54, -2.798], [-4.718, -2.724, -2.226], [-6.291, 0.0, -2.226], [-3.145, 0.0, -2.226], [-4.718, 2.724, -2.226], [0.0, 0.0, -2.226], [-1.573, 2.724, -2.226], [-3.145, 5.448, -2.226], [-4.718, -2.724, -0.334], [-6.291, 0.0, -0.334], [-3.145, 0.0, -0.334], [-4.718, 2.724, -0.334], [0.0, 0.0, -0.334], [-1.573, 2.724, -0.334], [-3.145, 5.448, -0.334], [-6.291, -3.632, 0.334], [-1.573, 4.54, 0.334], [-4.718, -0.908, 0.334], [-6.291, 1.816, 0.334], [-1.573, -0.908, 0.334], [-3.145, 1.816, 0.334], [-4.718, 4.54, 0.334], [-6.291, -3.632, 2.3], [-1.573, 4.54, 2.3], [-4.718, -0.908, 2.3], [-6.291, 1.816, 2.3], [-1.573, -0.908, 2.3], [-3.145, 1.816, 2.3], [-4.718, 4.54, 2.3], [-4.718, -2.724, 2.872], [-6.291, 0.0, 2.872], [-3.145, 0.0, 2.872], [-4.718, 2.724, 2.872], [0.0, 0.0, 2.872], [-1.573, 2.724, 2.872], [-3.145, 5.448, 2.872], [-4.721, -2.725, 4.761], [-6.297, 0.008, 4.769], [-3.149, 0.004, 4.761], [-4.723, 2.718, 4.769], [0.006, 0.002, 4.769], [-1.574, 2.725, 4.76], [-3.145, 5.449, 4.761], [-6.296, -3.627, 5.431], [-1.576, 4.537, 5.432], [-4.724, -0.907, 5.419], [-6.292, 1.817, 5.451], [-1.574, -0.903, 5.419], [-3.143, 1.819, 5.431], [-4.718, 4.539, 5.419], [-4.734, -0.914, 7.371], [-4.71, 4.537, 7.37], [-1.579, -0.891, 7.37], [-6.299, -3.621, 7.389], [-3.141, 1.819, 7.389], [-1.581, 4.535, 7.39], [-6.294, 1.818, 7.456], [-4.708, -2.731, 7.95], [-3.166, -0.004, 7.949], [-3.149, 5.468, 7.949], [-6.302, -0.039, 7.975], [-0.036, 0.03, 7.973], [-4.682, 2.743, 7.975], [-1.577, 2.726, 8.004], [-4.673, -2.752, 9.812], [-3.208, -0.021, 9.81], [-3.15, 5.513, 9.809], [-1.579, 2.727, 9.899], [-6.296, 1.821, 10.19], [-0.025, 0.047, 9.898], [-4.674, 2.728, 9.907], [-6.326, -0.036, 9.906], [-4.672, 4.584, 10.606], [-1.634, -0.874, 10.608], [-4.722, -0.965, 10.605], [-1.66, 4.551, 10.638], [-6.253, -3.568, 10.643], [-3.119, 1.75, 10.642], [-2.517, 0.347, 12.71], [-3.15, 4.689, 12.721], [-5.305, -2.387, 12.705], [-1.545, 2.703, 13.139], [-4.948, 0.126, 13.349], [-5.512, 3.751, 13.34], [-2.114, 6.92, 13.321], [-3.135, -1.846, 14.43], [-3.845, 2.214, 14.511], [-6.295, -4.493, 14.504], [-7.136, -0.519, 14.51], [-2.339, 0.393, 15.428], [-5.473, -2.272, 15.416], [-3.171, 4.524, 15.425], [-6.275, 1.797, 15.438], [-2.332, 6.783, 16.385], [-5.492, 4.062, 16.386], [-1.563, 2.706, 16.38], [-4.713, -0.02, 16.381], [-3.914, 2.242, 17.356], [-7.063, -0.48, 17.366], [-3.128, -1.83, 17.348], [-6.28, -4.549, 17.35], [-3.139, 4.522, 18.314], [-6.274, 1.804, 18.33], [-2.341, 0.435, 18.332], [-5.473, -2.278, 18.328], [-4.694, -0.008, 19.301], [-1.548, 2.715, 19.29], [-5.489, 4.077, 19.306], [-2.343, 6.791, 19.297], [-3.914, 2.247, 20.28], [-7.03, -0.46, 20.271], [-3.137, -1.808, 20.291], [-6.279, -4.555, 20.235], [-5.47, -2.261, 21.254], [-2.356, 0.454, 21.266], [-6.259, 1.795, 21.26], [-3.117, 4.542, 21.14]]}}, {"contact_face": "(111)", "contact_strains_percent": [-6.7, -6.7], "area_angstrom2": 60.0, "formula": "Al28Ga35Mg30N63Pd24", "electron_barrier_eV": 1.92, "hole_barrier_eV": 2.27, "interface_energy_J_per_m2": 1.6, "rough_electron_barrier_at_the_opposite_face_eV": 1.02, "k_mesh": [4, 4, 1], "largest_force_eV_per_angstrom": 0.097, "relaxation_settled": true, "thickest_mixed_layer_angstrom": 2.6, "contact_atoms": 54, "contact_atoms_over_3.6_angstrom_from_the_semiconductors": 34, "structure_from_the_learned_potential": {"lattice_angstrom": [[-1.573, 8.172, 0.0], [-6.291, -5.448, 0.0], [-0.058, 0.203, 37.4]], "species": ["Pd", "Pd", "Pd", "Pd", "Mg", "Mg", "Mg", "Mg", "Pd", "Pd", "Pd", "Pd", "Mg", "Mg", "Mg", "Mg", "Mg", "Mg", "N", "N", "N", "N", "N", "N", "N", "Ga", "Ga", "Ga", "Ga", "Ga", "Ga", "Ga", "N", "N", "N", "N", "N", "N", "N", "Al", "Al", "Al", "Al", "Al", "Al", "Al", "N", "N", "N", "N", "N", "N", "N", "Ga", "Ga", "Ga", "Ga", "Ga", "Ga", "Ga", "N", "N", "N", "N", "N", "N", "N", "Al", "Al", "Al", "Al", "Al", "Al", "Al", "N", "N", "N", "N", "N", "N", "N", "Ga", "Ga", "Ga", "Ga", "Ga", "Ga", "Ga", "N", "N", "N", "N", "N", "N", "N", "Al", "Al", "Al", "Al", "Al", "Al", "Al", "N", "N", "N", "N", "N", "N", "N", "Ga", "Ga", "Ga", "Ga", "Ga", "Ga", "Ga", "Al", "Al", "N", "N", "N", "N", "N", "N", "N", "Al", "Al", "Al", "Al", "Al", "N", "N", "N", "Ga", "Ga", "Ga", "N", "N", "Mg", "N", "N", "Ga", "Ga", "Ga", "Mg", "Mg", "Mg", "Ga", "Pd", "Pd", "Pd", "Pd", "Mg", "Mg", "Mg", "Mg", "Pd", "Pd", "Pd", "Pd", "Mg", "Mg", "Mg", "Mg", "Pd", "Pd", "Pd", "Pd", "Mg", "Mg", "Mg", "Mg", "Pd", "Pd", "Pd", "Pd", "Mg", "Mg", "Mg", "Mg"], "cartesian_positions_angstrom": [[-5.495, -4.066, -15.851], [-2.383, -1.4, -15.838], [-3.198, 2.739, -15.836], [-6.326, 0.002, -15.81], [-3.895, 0.436, -14.858], [-0.854, 3.108, -14.829], [-1.641, 7.36, -14.82], [-4.738, 4.532, -14.74], [-2.323, 5.036, -14.008], [-5.531, 2.199, -14.007], [-4.791, -1.797, -14.006], [-1.651, 0.92, -13.78], [-3.202, 3.236, -12.297], [-2.779, -1.672, -12.3], [-5.014, -4.308, -12.269], [-4.66, 0.691, -12.033], [-6.496, -1.76, -12.015], [-1.415, 6.5, -12.021], [-6.292, -0.002, -10.648], [-7.795, 2.701, -10.612], [-4.642, 2.698, -10.631], [-3.162, 5.529, -10.626], [-3.199, -0.051, -10.612], [-4.784, -2.782, -10.625], [-1.59, 2.793, -10.609], [-4.716, 4.541, -9.898], [-1.573, -0.842, -9.851], [-3.089, 1.782, -9.852], [-6.222, 1.848, -9.818], [-6.351, -3.667, -9.846], [-4.722, -0.985, -9.816], [-1.638, 4.581, -9.815], [-4.718, 4.54, -7.942], [-1.572, -0.893, -7.913], [-3.133, 1.808, -7.914], [-6.273, 1.813, -7.899], [-4.728, -0.923, -7.899], [-6.304, -3.64, -7.91], [-1.579, 4.556, -7.898], [-4.701, 2.729, -7.314], [-3.159, 5.46, -7.314], [-4.722, -2.742, -7.314], [-3.148, -0.002, -7.304], [-7.861, 2.722, -7.303], [-1.574, 2.726, -7.303], [-6.291, -0.0, -7.298], [-4.72, -2.729, -5.44], [-6.292, 0.001, -5.43], [-3.149, -0.0, -5.434], [-4.714, 2.727, -5.441], [0.001, -0.001, -5.434], [-1.574, 2.727, -5.433], [-3.151, 5.452, -5.441], [-6.292, -3.632, -4.748], [-1.577, 4.544, -4.749], [-4.72, -0.912, -4.749], [-6.287, 1.819, -4.749], [-1.574, -0.906, -4.748], [-3.146, 1.817, -4.748], [-4.719, 4.541, -4.749], [-6.291, -3.632, -2.798], [-1.573, 4.54, -2.798], [-4.718, -0.908, -2.798], [-6.291, 1.816, -2.798], [-1.573, -0.908, -2.798], [-3.145, 1.816, -2.798], [-4.718, 4.54, -2.798], [-4.718, -2.724, -2.226], [-6.291, 0.0, -2.226], [-3.145, 0.0, -2.226], [-4.718, 2.724, -2.226], [0.0, 0.0, -2.226], [-1.573, 2.724, -2.226], [-3.145, 5.448, -2.226], [-4.718, -2.724, -0.334], [-6.291, 0.0, -0.334], [-3.145, 0.0, -0.334], [-4.718, 2.724, -0.334], [0.0, 0.0, -0.334], [-1.573, 2.724, -0.334], [-3.145, 5.448, -0.334], [-6.291, -3.632, 0.334], [-1.573, 4.54, 0.334], [-4.718, -0.908, 0.334], [-6.291, 1.816, 0.334], [-1.573, -0.908, 0.334], [-3.145, 1.816, 0.334], [-4.718, 4.54, 0.334], [-6.291, -3.632, 2.3], [-1.573, 4.54, 2.3], [-4.718, -0.908, 2.3], [-6.291, 1.816, 2.3], [-1.573, -0.908, 2.3], [-3.145, 1.816, 2.3], [-4.718, 4.54, 2.3], [-4.718, -2.724, 2.872], [-6.291, 0.0, 2.872], [-3.145, 0.0, 2.872], [-4.718, 2.724, 2.872], [0.0, 0.0, 2.872], [-1.573, 2.724, 2.872], [-3.145, 5.448, 2.872], [-4.712, -2.72, 4.774], [-6.289, -0.002, 4.771], [-3.153, 0.0, 4.784], [-4.717, 2.73, 4.772], [0.002, -0.0, 4.772], [-1.579, 2.728, 4.778], [-3.148, 5.441, 4.764], [-6.288, -3.625, 5.412], [-1.575, 4.55, 5.423], [-4.727, -0.911, 5.434], [-6.284, 1.815, 5.413], [-1.572, -0.92, 5.407], [-3.151, 1.82, 5.424], [-4.715, 4.544, 5.432], [-6.313, 0.021, 7.973], [-4.742, 2.745, 7.967], [-6.286, -3.62, 7.371], [-1.569, 4.56, 7.393], [-4.709, 4.537, 7.409], [-1.574, -0.936, 7.37], [-6.278, 1.817, 7.386], [-4.732, -0.911, 7.442], [-3.157, 1.813, 7.433], [-0.005, 0.004, 7.893], [-4.711, -2.752, 7.981], [-3.123, -0.028, 7.901], [-1.556, 2.748, 7.928], [-3.14, 5.432, 8.004], [-1.576, 8.168, 9.724], [-4.654, -2.73, 9.884], [-1.629, 2.772, 9.795], [-4.705, -0.93, 10.292], [-3.146, 1.803, 10.2], [-6.398, 1.907, 10.54], [-3.123, 5.416, 9.936], [-3.094, -0.037, 9.855], [-6.345, -3.62, 10.566], [-4.762, 2.755, 9.954], [-6.301, 0.024, 9.947], [-1.435, -0.92, 10.506], [-4.718, 4.598, 10.702], [-1.584, 4.466, 10.678], [-2.691, -1.091, 12.908], [-3.42, 2.868, 12.897], [-6.108, 0.204, 12.735], [-5.443, -3.853, 13.155], [-0.077, -0.645, 12.78], [-3.192, -3.405, 13.855], [-0.895, 3.346, 13.038], [-4.01, 0.684, 14.105], [-2.23, 5.303, 14.507], [-5.788, 2.427, 14.742], [-1.508, 1.101, 14.658], [-4.97, -1.63, 14.784], [-3.236, 2.962, 15.684], [-6.355, 0.212, 15.94], [-2.442, -1.189, 15.727], [-5.568, -3.872, 15.895], [-3.962, 0.677, 16.781], [-0.923, 3.379, 16.738], [-3.184, -3.426, 16.726], [-0.124, -0.712, 16.766], [-5.597, 2.478, 17.73], [-2.43, 5.202, 17.722], [-4.813, -1.619, 17.738], [-1.634, 1.118, 17.725], [-2.448, -1.163, 18.676], [-5.576, -3.881, 18.716], [-3.234, 2.933, 18.671], [-6.369, 0.205, 18.725], [-3.991, 0.665, 19.655], [-0.882, 3.365, 19.662], [-3.219, -3.427, 19.669], [-0.101, -0.695, 19.67], [-2.428, 5.193, 20.6], [-5.594, 2.458, 20.6], [-1.657, 1.111, 20.678], [-4.809, -1.593, 20.6]]}, "structure_relaxed_in_r2scan": {"lattice_angstrom": [[-1.573, 8.172, 0.0], [-6.291, -5.448, 0.0], [-0.045, 0.241, 37.453]], "species": ["Pd", "Pd", "Pd", "Pd", "Mg", "Mg", "Mg", "Mg", "Pd", "Pd", "Pd", "Pd", "Mg", "Mg", "Mg", "Mg", "Mg", "Mg", "N", "N", "N", "N", "N", "N", "N", "Ga", "Ga", "Ga", "Ga", "Ga", "Ga", "Ga", "N", "N", "N", "N", "N", "N", "N", "Al", "Al", "Al", "Al", "Al", "Al", "Al", "N", "N", "N", "N", "N", "N", "N", "Ga", "Ga", "Ga", "Ga", "Ga", "Ga", "Ga", "N", "N", "N", "N", "N", "N", "N", "Al", "Al", "Al", "Al", "Al", "Al", "Al", "N", "N", "N", "N", "N", "N", "N", "Ga", "Ga", "Ga", "Ga", "Ga", "Ga", "Ga", "N", "N", "N", "N", "N", "N", "N", "Al", "Al", "Al", "Al", "Al", "Al", "Al", "N", "N", "N", "N", "N", "N", "N", "Ga", "Ga", "Ga", "Ga", "Ga", "Ga", "Ga", "Al", "Al", "N", "N", "N", "N", "N", "N", "N", "Al", "Al", "Al", "Al", "Al", "N", "N", "N", "Ga", "Ga", "Ga", "N", "N", "Mg", "N", "N", "Ga", "Ga", "Ga", "Mg", "Mg", "Mg", "Ga", "Pd", "Pd", "Pd", "Pd", "Mg", "Mg", "Mg", "Mg", "Pd", "Pd", "Pd", "Pd", "Mg", "Mg", "Mg", "Mg", "Pd", "Pd", "Pd", "Pd", "Mg", "Mg", "Mg", "Mg", "Pd", "Pd", "Pd", "Pd", "Mg", "Mg", "Mg", "Mg"], "cartesian_positions_angstrom": [[-5.496, -4.074, -15.886], [-2.376, -1.405, -15.877], [-3.193, 2.726, -15.86], [-6.322, -0.005, -15.87], [-3.894, 0.423, -14.893], [-0.846, 3.11, -14.86], [-1.629, 7.346, -14.854], [-4.734, 4.528, -14.782], [-2.314, 5.034, -13.997], [-5.519, 2.196, -13.992], [-4.786, -1.8, -13.995], [-1.637, 0.916, -13.774], [-3.25, 3.162, -12.401], [-2.684, -1.701, -12.404], [-5.08, -4.223, -12.385], [-4.638, 0.599, -12.082], [-6.584, -1.727, -12.068], [-1.353, 6.552, -12.064], [-6.289, -0.001, -10.632], [-7.803, 2.691, -10.577], [-4.622, 2.711, -10.585], [-3.18, 5.542, -10.569], [-3.205, -0.033, -10.576], [-4.781, -2.802, -10.573], [-1.572, 2.791, -10.571], [-4.718, 4.541, -9.904], [-1.583, -0.839, -9.858], [-3.085, 1.793, -9.859], [-6.207, 1.855, -9.841], [-6.344, -3.673, -9.852], [-4.725, -0.999, -9.838], [-1.648, 4.59, -9.837], [-4.718, 4.54, -7.912], [-1.575, -0.889, -7.893], [-3.132, 1.811, -7.895], [-6.273, 1.814, -7.895], [-4.73, -0.922, -7.893], [-6.305, -3.642, -7.89], [-1.58, 4.558, -7.892], [-4.701, 2.73, -7.322], [-3.159, 5.462, -7.323], [-4.723, -2.742, -7.322], [-3.15, 0.001, -7.312], [-7.861, 2.721, -7.312], [-1.572, 2.728, -7.312], [-6.291, 0.0, -7.31], [-4.719, -2.729, -5.429], [-6.29, 0.0, -5.423], [-3.15, -0.001, -5.423], [-4.713, 2.726, -5.428], [0.004, -0.003, -5.422], [-1.572, 2.728, -5.423], [-3.149, 5.452, -5.43], [-6.291, -3.633, -4.756], [-1.576, 4.544, -4.756], [-4.72, -0.913, -4.756], [-6.286, 1.817, -4.755], [-1.574, -0.907, -4.756], [-3.144, 1.816, -4.756], [-4.718, 4.54, -4.756], [-6.291, -3.632, -2.798], [-1.573, 4.54, -2.798], [-4.718, -0.908, -2.798], [-6.291, 1.816, -2.798], [-1.573, -0.908, -2.798], [-3.145, 1.816, -2.798], [-4.718, 4.54, -2.798], [-4.718, -2.724, -2.226], [-6.291, 0.0, -2.226], [-3.145, 0.0, -2.226], [-4.718, 2.724, -2.226], [0.0, 0.0, -2.226], [-1.573, 2.724, -2.226], [-3.145, 5.448, -2.226], [-4.718, -2.724, -0.334], [-6.291, 0.0, -0.334], [-3.145, 0.0, -0.334], [-4.718, 2.724, -0.334], [0.0, 0.0, -0.334], [-1.573, 2.724, -0.334], [-3.145, 5.448, -0.334], [-6.291, -3.632, 0.334], [-1.573, 4.54, 0.334], [-4.718, -0.908, 0.334], [-6.291, 1.816, 0.334], [-1.573, -0.908, 0.334], [-3.145, 1.816, 0.334], [-4.718, 4.54, 0.334], [-6.291, -3.632, 2.3], [-1.573, 4.54, 2.3], [-4.718, -0.908, 2.3], [-6.291, 1.816, 2.3], [-1.573, -0.908, 2.3], [-3.145, 1.816, 2.3], [-4.718, 4.54, 2.3], [-4.718, -2.724, 2.872], [-6.291, 0.0, 2.872], [-3.145, 0.0, 2.872], [-4.718, 2.724, 2.872], [0.0, 0.0, 2.872], [-1.573, 2.724, 2.872], [-3.145, 5.448, 2.872], [-4.71, -2.724, 4.762], [-6.29, -0.006, 4.761], [-3.152, -0.005, 4.767], [-4.717, 2.722, 4.76], [0.0, -0.007, 4.763], [-1.579, 2.724, 4.765], [-3.146, 5.437, 4.756], [-6.288, -3.628, 5.416], [-1.574, 4.544, 5.435], [-4.725, -0.914, 5.442], [-6.283, 1.808, 5.425], [-1.577, -0.925, 5.417], [-3.152, 1.812, 5.432], [-4.715, 4.534, 5.438], [-6.308, 0.008, 7.995], [-4.738, 2.73, 7.997], [-6.289, -3.621, 7.361], [-1.572, 4.55, 7.393], [-4.712, 4.526, 7.4], [-1.579, -0.944, 7.366], [-6.28, 1.807, 7.381], [-4.729, -0.914, 7.418], [-3.164, 1.803, 7.405], [-0.007, -0.002, 7.901], [-4.71, -2.747, 7.991], [-3.127, -0.029, 7.935], [-1.575, 2.729, 7.946], [-3.145, 5.422, 8.021], [-1.585, 8.165, 9.714], [-4.658, -2.718, 9.871], [-1.662, 2.75, 9.793], [-4.708, -0.924, 10.365], [-3.16, 1.783, 10.343], [-6.411, 1.906, 10.566], [-3.125, 5.399, 9.929], [-3.097, -0.043, 9.855], [-6.349, -3.621, 10.552], [-4.77, 2.74, 9.948], [-6.304, 0.018, 9.939], [-1.436, -0.93, 10.531], [-4.731, 4.59, 10.706], [-1.582, 4.45, 10.692], [-2.694, -1.079, 12.895], [-3.439, 2.922, 12.912], [-6.111, 0.225, 12.727], [-5.44, -3.822, 13.126], [-0.074, -0.618, 12.752], [-3.202, -3.372, 13.907], [-0.914, 3.373, 13.006], [-4.001, 0.722, 14.096], [-2.21, 5.333, 14.496], [-5.807, 2.447, 14.736], [-1.498, 1.136, 14.649], [-4.974, -1.591, 14.776], [-3.227, 2.988, 15.676], [-6.347, 0.236, 15.955], [-2.427, -1.165, 15.72], [-5.564, -3.844, 15.895], [-3.949, 0.704, 16.774], [-0.916, 3.41, 16.742], [-3.172, -3.399, 16.734], [-0.113, -0.684, 16.774], [-5.582, 2.514, 17.739], [-2.418, 5.233, 17.743], [-4.797, -1.591, 17.734], [-1.619, 1.153, 17.739], [-2.437, -1.132, 18.685], [-5.559, -3.851, 18.723], [-3.22, 2.963, 18.69], [-6.35, 0.233, 18.728], [-3.977, 0.693, 19.67], [-0.862, 3.393, 19.67], [-3.202, -3.401, 19.685], [-0.084, -0.672, 19.678], [-2.415, 5.218, 20.622], [-5.577, 2.491, 20.621], [-1.642, 1.139, 20.679], [-4.788, -1.568, 20.618]]}}], "notes_on_the_results": {"notes": ["in 1 of its 2 cells the two crystals have mixed, so the interface isn't abrupt: the barrier there is that of the mixed layer found, and not of the contact's own crystal and face, and the interface energy includes the heat of that reaction, as far as this thin cell and short search let it go", "the search could add or remove atoms at the chemical potentials given, as if from a reservoir, and the interface energy includes what that gained; had the two crystals been their only source, with pure elements left over or the alloy's proportions shifted, the same cells would give 1.89 J/m², or less if those elements reacted in turn"]}, "run_times": ["structure search with the learned potential PET-MAD, 2 runs (180 to 182 atoms): 622 to 906 s each on 16 vCPUs (AMD EPYC, Intel Xeon).", "r²SCAN relaxation in our DFT code, 2 runs (180 to 182 atoms): 337 to 364 s each on 16 vCPUs (Intel Xeon).", "r²SCAN single point in our DFT code (182 atoms): 2,081 s on 16 vCPUs (Intel Xeon).", "r²SCAN single point in our DFT code (180 atoms): 430 s on 16 vCPUs (Intel Xeon)."]}